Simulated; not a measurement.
{"fragment": "AlH(CH3)2", "formula": "AlC2H7", "covered_by": "Al*, 24 in the cell, or 17.2 a nm²", "face": "Al₃Ta(110)", "about": "Part of a network of reactions for the thermal atomic layer deposition of Al3Ta on itself. The slab was cut from the crystal at rev-vdW-DF2's lattice (a = 3.846, c = 8.550 Å), and is 8.1 Å thick, with its lowest 57% of atoms held and Al outermost. In rev-vdW-DF2 it had the lowest surface energy of 23 endings of 9 low-index faces that aren't polar, each in its smallest cell, at chemical potentials midway between those of the film's equilibria with its two neighbouring solids. In rev-vdW-DF2's tests of this slab with Cl, CO and an adatom, a finer k-mesh than the energies' moved an energy of adsorption by up to 0.01 eV (0.7%), a wider cell (where the site was the same) by 0.01 eV (0.6%), and more held layers by 0.04 eV (2.3%), where the percentages are of those energies' mean size.", "method": "Plane-wave PAW DFT in our DFT code. rev-vdW-DF2 made the structures and vibrations, from starts that learned potentials proposed, and r²SCAN+rVV10, optB88-vdW and RPBE are single points on those structures. optB88-vdW is close kin to rev-vdW-DF2, so their agreement shows little. RPBE has no dispersion, so it binds large fragments too weakly, to the slab and to each other. A star marks what is adsorbed. Energies are electronic, with no zero-point energy unless they say so. PET-MAD ran with D3 dispersion. The slab is Al66Ta18, with its lowest 48 atoms held, in a cell of 1.40 nm² by 27.5 Å, with a dipole correction. Its k-mesh is 2×2 shifted for structures and 3×3 for energies, which are extrapolated from a Gaussian smearing of 0.2 eV. Each energy had a search for lower electronic states. rev-vdW-DF2's also tested for a magnet, and the other methods have spin only where it found one. In a bond or a structure the slab's atoms are marked (s) and the layer's (l), and z is from the slab's highest atom under the layer alone. Atoms count as bonded within 1.22 times the sum of their covalent radii plus 0.1 Å, and hollows of different stacking aren't told apart. Wavenumbers are with the slab held still, so by the reduced mass the stretch of a bond to one of its atoms is too low, by up to about half where that atom is much the lighter. The layer is held still too, so the stretch of a heavy atom's bond to one of its light atoms can be several times too low. The layer serves as the surface. Its atoms stay near their places in the lowest arrangement found in which all touch the slab, and none of the slab's moves by over about 1.8 Å. Each energy is taken against that layer alone. Whatever the equation names is added to the whole layer. Whether such a layer would form, or last at a process's temperature, isn't tested here.", "the_layer_alone_in_rev-vdW-DF2": {"copies_by_their_bonds": {"Al to 1 Al": 12, "Al to 5 Al": 6, "Al to 4 Al and 1 Ta": 6}, "contacts_of_bonding_length_between_copies": {"Al–Al": 72}}, "known_errors": ["Against 9 binding energies of H, O and small molecules on Ru, Rh and Ir, derived from measurements, the mean absolute error was 0.33 eV (29% of the mean size) in rev-vdW-DF2, 0.49 (43%) in r²SCAN+rVV10, 0.33 (29%) in optB88-vdW and 0.29 (25%) in RPBE. In rev-vdW-DF2, all of them were too strong. RPBE's error is mostly that of NH₃ and two alkanes, which it binds too weakly or not at all. In rev-vdW-DF2, 7 differences between them of over 0.2 eV (0.61 on average) were 25% off, and 100% had the right sign. So rev-vdW-DF2 missed our pass mark (0.2 eV and 25%, with differences under 50% off and 85% right in sign). Trends between faces are barely tested. No measured case had a halogen, a precursor or a large ligand, or was on Mo or a compound.", "In all 26 whole reactions that were checked against tabulated enthalpies (of metal halides, carbonyls and RuO₄), all four methods put the way from the gaseous precursor to the film too far uphill, by a mean 1.6 to 1.9 eV a molecule (47% to 57% of the mean size). Their spread doesn't show this error, and how it's shared among the steps is unknown.", "That check is of clean faces. Among spectators only two values were checked, water's binding among O on Ru and CO's barrier to burning among O on Rh (with 0.44 of a layer, against the measured 0.5), and the mean absolute error was 0.18 eV (20% of the mean size) in rev-vdW-DF2, 0.33 (37%) in r²SCAN+rVV10, 0.18 (21%) in optB88-vdW and 0.27 (30%) in RPBE. These are too few for a pass.", "A lower arrangement may exist. A fragment that is no step's reactant has seldom had such a start.", "Of 161 random states and tops on covered faces, a search twice as long from another seed found one lower by over 0.1 eV for 29 (18%), by 1.12 eV at most, and only a higher one for 25. It found one for 1 of the 2 that had none.", "In 14 random cases with no spin in the narrower cells, VASP's r²SCAN+rVV10 gave the saddles' heights over their two ends within 0.008 eV of this program's on average (1.0% of their mean size), and 0.04 eV at worst."], "search": "The learned potential PET-MAD relaxed 112 starts, and then 64 changes to the lowest. The starts brought the free molecule down onto the layer, and as that could bond its centre to the surface, 48 more were docked. Another learned potential relaxed the lowest again, with more starts. DFT relaxed 5 of the proposed structures.", "reaction": "AlH(CH3)2(g) → AlH(CH3)2*", "its_energy_eV": {"covered": {"rev-vdW-DF2": -1.15, "r²SCAN+rVV10": -1.25, "optB88-vdW": -1.21, "RPBE": -0.59, "range": "0.66 eV, 63% of their mean size (0.10 eV without RPBE)", "signs": "agree"}, "clean": {"rev-vdW-DF2": -1.7, "r²SCAN+rVV10": -1.96, "optB88-vdW": -1.65, "RPBE": -1.01}}, "rise_from_the_clean_face_eV": {"rev-vdW-DF2": 0.55, "r²SCAN+rVV10": 0.71, "optB88-vdW": 0.44, "RPBE": 0.42, "range": "0.29 eV, 55% of their mean size (0.27 eV without RPBE)", "signs": "agree"}, "in_rev-vdW-DF2": {"bonded": "Al to 2 Al; H to 1 Al", "bonded_on_the_clean_face": "Al to 2 Al and 1 Ta; C to 1 Al; H to 1 Al", "bonds_to_the_slab_Å": {"Al1–Al(l)": [2.7, 2.8], "H10–Al(l)": [1.75]}, "own_bonds_Å": {"Al1–C2": 1.98, "Al1–C6": 1.97, "Al1–H10": 1.75}, "bader_charge_e": -0.23, "bader_charges_e": {"Al1": 2.08, "C2": -0.7, "C6": -0.71}, "work_function_eV": {"the_layer_alone": 4.35, "with_it": 4.39}, "wavenumbers_cm-1": "47 61 78 96 102 106 124 163 209 498 540 590 641 650 680 703 1156 1163 1169 1373 1391 1395 1397 1404 2919 2926 2991 2998 2999 3005", "structure_Å": "Al1 0.00 0.00 5.17; C2 -0.01 1.81 5.96; H3 0.51 1.81 6.93; H4 -1.04 2.16 6.14; H5 0.48 2.55 5.31; C6 -0.59 -1.65 6.06; H7 -0.20 -1.69 7.09; H8 -1.69 -1.69 6.13; H9 -0.25 -2.56 5.54; H10 1.64 -0.26 4.63; Al(l) 1.65 0.07 2.91; Al(l) -1.18 0.22 2.75"}, "run_times": ["a search for a fragment's layers with the learned potential PET-MAD (114 atoms): 2,377 s on 16 vCPUs (AMD EPYC).", "anneals by molecular dynamics, and relaxations with a learned potential, and not DFT (108 atoms): 143 s on one shared H100.", "relaxations with a learned potential, and not DFT, 2 runs (108 to 118 atoms): 1 to 25 s each on one shared H100.", "rev-vdW-DF2 relaxation of a slab in our DFT code, 7 runs (108 to 118 atoms): 56 to 471 s each on 16 vCPUs (AMD EPYC, Intel Xeon).", "rev-vdW-DF2 single point on a slab in our DFT code, with a search for lower electronic states, 4 runs (108 to 118 atoms): 64 to 701 s each on 16 vCPUs (AMD EPYC, Intel Xeon).", "a search for a fragment's poses with the learned potential PET-MAD (118 atoms): 846 s on 16 vCPUs (AMD EPYC).", "r²SCAN+rVV10 single point on a slab in our DFT code, with a search for lower electronic states, 2 runs (108 to 118 atoms): 146 to 325 s each on 16 vCPUs (AMD EPYC, Intel Xeon).", "optB88-vdW single point on a slab in our DFT code, with a search for lower electronic states, 2 runs (108 to 118 atoms): 74 to 90 s each on 16 vCPUs (Intel Xeon).", "RPBE single point on a slab in our DFT code, with a search for lower electronic states, 2 runs (108 to 118 atoms): 55 to 95 s each on 16 vCPUs (AMD EPYC, Intel Xeon).", "rev-vdW-DF2 force constants of an adsorbate by finite differences in our DFT code, 2 runs (118 atoms): 589 to 1,272 s each on 16 vCPUs (AMD EPYC, Intel Xeon)."]}